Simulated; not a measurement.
{"formula": "VFe2Pd6", "space_group": "Fmmm", "property": "magnetic moments under pressure", "method": {"name": "r²SCAN, from cells of slightly less and more volume with the shape and atoms relaxed, at 0 K", "program": "dft", "known_error": "In our tests of r²SCAN on three strongly magnetic metals, the net moment's fall with pressure was within 12% of the measured one in two of them, but three times too small in YFe₂, and in 29 crystals whose d ln m/d ln V was 1 or more, another meta-GGA found no magnetic order in half, and typically differed by a factor of two in the rest."}, "notes": ["The remaining notes are on the crystal's structure and ground state.", "r²SCAN can give a metal moments that are too large, or that the real one lacks, and can choose the wrong order."], "structure": {"cell": {"a": 3.902, "b": 11.213, "c": 11.736}, "sites": [["V", "4a", 0, 0, 0], ["Fe", "8i", 0, 0, 0.3367], ["Pd", "8h", 0, 0.3407, 0], ["Pd", "16m", 0, 0.1568, 0.1675]], "relaxed_in": "r²SCAN", "starting_structure": "a calculated one from the Alexandria database"}, "values": {"log_moment_slope_with_log_volume": 0.56, "hydrostatic_bulk_modulus_GPa": 170}, "ground_state": {"method": "r²SCAN", "program": "dft", "energy_above_hull_meV_per_atom": 0, "magnetic_order": "ferrimagnetic"}, "notes_on_the_results": {"notes": ["With 2% less and more volume (steps of 0.02 in ln V), and the shape and atoms relaxed, in the same magnetic order, the pressure changes by +3.61 and −3.19 GPa, which is a bulk modulus of 170 GPa. Each 1% of volume changes a by 0.41%, b by 0.15% and c by 0.43%.", "The integral of the spin density's size, which is 1.17 μB per atom, changes by −1.15% when squeezed and by +1.10% when stretched, so d ln m/d ln V is 0.56. The net moment changes by −0.015 and +0.016 μB per formula unit."]}, "run_times": {"this_property": ["r²SCAN relaxation in a fixed cell, 8 runs (9 atoms, 648 k-points, spin-polarised): from 15 s (2 steps) to 73 s (3 steps) on 16 vCPUs, summing to 4.6 min."]}}